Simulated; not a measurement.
{"formula": "Ti5NbO12", "space_group": "C2/m", "property": "relaxed structure and formation energy", "method": {"name": "r²SCAN+U (U = 1.4 eV on Ti)", "program": "dft", "known_error": "On oxides and halides with a U in our tests, it missed measured formation enthalpies by 0.03 eV per atom and volumes by 1% on average. Its competing phases and elements may have used any of our builds. Put on one zero, their energies agreed within 0.13 meV per atom in nine of ten, but about one magnetic run in fifty ended in another state."}, "notes": ["A learned potential took the relaxation's first steps, and DFT finished it. No distortion of lower symmetry was looked for, except any that an order of spins or orbitals brings, so the crystal may be unstable against one.", "The hull is built from a list of measured and predicted phases of these elements, in the same method. Most of those were relaxed by a learned potential and then loosely by DFT, which in a few left the potential's cell as it was.", "The energies of the metals with a U, and of O₂, F₂ and Cl₂, each have a shift that is fitted to measured formation enthalpies.", "The states at the Fermi level are averaged over about 0.1 eV.", "A label such as Ti1 counts that element's sites, in the structure's order.", "The formation energy is relative to Ti's fitted energy, bcc Nb and O₂'s fitted energy.", "Our list of phases has no other structure of this formula, so none was compared.", "The relaxed crystal is itself among the listed phases, one from the Materials Project.", "r²SCAN+U can choose the wrong magnetic order, or give one to a crystal that really has none."], "caution": "Some of these results are doubtful; see the notes after them.", "structure": {"cell": {"a": 8.862, "b": 6.575, "c": 7.19, "beta": 112.95}, "sites": [["Ti", "2a", 0, 0, 0], ["Ti", "4i", 0.3374, 0, 0.3284], ["Ti", "4i", 0.3376, 0, 0.8375], ["Nb", "2c", 0, 0, 0.5], ["O", "4g", 0, 0.3057, 0], ["O", "4i", 0.102, 0, 0.2952], ["O", "4i", 0.2306, 0, 0.0346], ["O", "4i", 0.434, 0, 0.6285], ["O", "8j", 0.168, 0.196, 0.6678]], "relaxed_in": "r²SCAN+U (U = 1.4 eV on Ti)", "before_relaxation": {"source": "a calculated one from the Materials Project", "space_group": "C2/m", "cell": {"a": 8.93, "b": 6.669, "c": 7.277, "beta": 113.69}, "sites": [["Ti", "2a", 0, 0, 0], ["Ti", "4i", 0.3378, 0, 0.3292], ["Ti", "4i", 0.3378, 0, 0.8396], ["Nb", "2c", 0, 0, 0.5], ["O", "4g", 0, 0.3043, 0], ["O", "4i", 0.102, 0, 0.295], ["O", "4i", 0.2311, 0, 0.0352], ["O", "4i", 0.4347, 0, 0.6292], ["O", "8j", 0.1697, 0.198, 0.6693]]}}, "values": {"formation_energy_eV_per_atom": -3.224, "energy_above_hull_meV_per_atom": 13, "band_gap_eV": 0.0, "states_at_fermi_level_per_eV_per_atom": 0.29, "unenhanced_sommerfeld_coefficient_mJ_per_K2_per_mol_of_atoms": 0.69, "density_g_per_cm3": 4.51, "volume_Å3_per_atom": 10.72, "magnetic_order": "ferromagnetic", "kind_of_order_is_decided_in_this_method": true, "net_moment_μB_per_formula_unit": 1.0, "dimensions_of_bonding": 3, "is_polar": false, "nearest_neighbours_Å": {"Ti–O": 1.93, "Nb–O": 1.98}, "neighbours": {"Ti1, Ti2 and Ti3": "6 O at 1.93 to 2.01 Å [TiO₆ octahedron, angles 80 to 102°]", "Nb": "6 O (4 at 1.98 and 2 at 2.01 Å) [NbO₆ octahedron, angles 81 to 99°]", "O1, O3 and O4": "3 Ti at 1.93 to 2.01 Å", "O2": "2 Ti at 1.96 and 2.01 Å and 1 Nb at 2.01 Å", "O5": "1 Nb at 1.98 Å and 2 Ti at 1.99 and 2.00 Å"}, "shortest_distances_of_other_pairs_Å": {"Ti–Ti": 2.92, "Ti–Nb": 3.03}, "lowest_mixture_of_other_formulas": [{"formula": "TiO2", "space_group": "I4_1/amd", "share_of_atoms": 0.667, "formation_energy_eV_per_atom": -3.301, "structure_is_from": "the Materials Project"}, {"formula": "TiNbO4", "space_group": "C2/m", "share_of_atoms": 0.333, "formation_energy_eV_per_atom": -3.109, "structure_is_from": "Alexandria"}], "energy_above_that_mixture_meV_per_atom": 13}, "notes_on_the_results": {"notes": ["Through its 6 O, Ti1 shares edges with 2 Ti, and corners with 6 Ti (Ti–O–Ti 131 to 132°) and 2 Nb. Through its 6 O, Ti2 shares edges with 2 Ti, and corners with 5 Ti (Ti–O–Ti 127 to 133°) and 3 Nb. Through its 6 O, Ti3 shares edges with 1 Ti and 1 Nb, and corners with 8 Ti (Ti–O–Ti 127 to 133°). Through its 6 O, Nb shares edges with 2 Ti, and corners with 8 Ti.", "The TiO₂ in the mixture lies 8 meV per atom below its usual form, which is in space group P4_2/mnm (COD 9001681).", "Occupations of the d shells' natural orbitals, out of 1 for each spin, with U = 1.4 eV on Ti: Ti1, majority 0.30, 0.27 × 2, 0.19, 0.13 and minority 0.29, 0.27, 0.15, 0.14, 0.13; Ti2, majority 0.32, 0.29, 0.27, 0.18, 0.13 and minority 0.29, 0.26, 0.15, 0.13, 0.12; Ti3, majority 0.29, 0.28, 0.24, 0.19, 0.16 and minority 0.29, 0.27, 0.15, 0.14, 0.13.", "The electrons with a U may settle in several states, and this is the lowest that a search found in this cell.", "Its Fermi level lies about 0.3 eV above a gap of about 2.3 eV, with 1 electron between them for every 18 atoms.", "The crystal comes out as a metal with its U, which suits insulators: a U favours moments, and an order of charges or orbitals that would open a gap can be missed."]}, "run_times": {"relaxation_and_ground_state": ["r²SCAN+U single point, 5 runs (18 atoms): from 12 s (32 k-points, spin-polarised, light settings) to 19 s (48 k-points, spin-polarised) on 4 vCPUs (AMD EPYC), summing to 75 s.", "r²SCAN+U single point, 14 runs: from 11 s (18 atoms, 144 k-points, spin-polarised, light settings) to 70 s (36 atoms, 72 k-points, spin-polarised, light settings) on 16 vCPUs (AMD EPYC), summing to 5.7 min.", "r²SCAN+U search for the lowest filling of the orbitals, 2 runs (18 atoms, 16 k-points, spin-polarised, light settings): 13 to 20 s each on 4 vCPUs (AMD EPYC).", "r²SCAN+U relaxation, 2 runs (18 atoms, 245 k-points): 24 s (6 steps) and 54 s (spin-polarised, 8 steps) on 16 vCPUs (AMD EPYC).", "r²SCAN+U single point with band energies, 3 runs (18 atoms, 432 k-points, spin-polarised): from 27 s (bands at 15 k-points) to 51 s (bands at 320 k-points) on 16 vCPUs (AMD EPYC), summing to 1.8 min.", "Together these used 2.5 vCPU-hours."]}}